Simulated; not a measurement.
{"formula": "GaAlSb2", "space_group": "I-42d", "property": "point defect", "of": {"defect": "Si on Ga's site"}, "method": {"name": "r²SCAN+rVV10 supercell at one k-point, searched from several starting structures in PBEsol, corrected for its size, and set against HSE06's band edges", "program": "VASP 6.6.1, with our DFT code for the band edges and the permittivity, and pydefect 0.10.1 for the correction", "known_error": "Twenty donors' levels were 0.15 eV from measured ones on average, but the seven deeper than 0.1 eV were 0.4 off and the worst 1.4; formation energies were 0.5 eV off for Schottky and Frenkel pairs, nearly all in halides, and a like calculation of neutral oxygen vacancies was 0.8 eV off."}, "notes": ["Charges from +1 to −3 were calculated, in a supercell of 48 atoms whose images lie 11.5 Å apart. There, at one mean-value k-point, away from Γ, VASP relaxed 18 defect structures with PBEsol, and then, with r²SCAN+rVV10, the best at each charge that the defect held. A relaxation stops, often at its first step in the second functional, once it is predicted to gain under 4 meV more in the first or 8 meV in the second, and that gain is counted. One that runs out of steps may have up to 50 meV left. The size correction (after Kumagai and Oba) uses a static permittivity of 13.4 to 13.5 by axis.", "The remaining notes are on the crystal's structure and ground state.", "Without spin–orbit coupling, a narrow gap in r²SCAN+rVV10 of a compound of Sb, Te, Hg or Tl can be too wide as well as too narrow.", "With spin–orbit coupling a gap in r²SCAN+rVV10 is usually too narrow, so it needn't be nearer the real one than the gap without."], "caution": "Some of these results are doubtful; see the notes after them.", "values": {"host_band_gap_eV": 1.42, "stable_charges": null, "transition_levels": [{"charges": "+1/-1", "above_valence_band_eV": null, "below_conduction_band_eV": null}], "formation_energy_with_fermi_level_at_valence_band_top_eV": {"+1": 0.22, "0": 1.61, "-1": 2.68, "-2": 4.65}, "formation_energy_with_fermi_level_in_mid_gap_eV": 0.93, "growth_for_these_energies": {"favours_the_defect": "most", "chemical_potentials_from_elements_at_0_K_eV": {"Si": 0.0, "Ga": -0.41}, "in_equilibrium_with": ["elemental Sb", "elemental Si", "solid AlSb from the Materials Project"]}, "capture_of_a_carrier": {"charge_before": -1, "captures": "hole", "zero_phonon_line_eV": 1.08, "relaxation_energy_eV": 1.13, "mean_phonon_energy_meV": null, "huang_rhys_factor": null, "classical_barrier_to_nonradiative_capture_eV": null, "emission_peak_if_radiative_eV": null, "emission_width_at_300_K_eV": null}}, "structure": {"cell": {"a": 6.141, "c": 12.228}, "sites": [["Ga", "4a", 0, 0, 0], ["Al", "4b", 0, 0, 0.5], ["Sb", "8d", 0.2476, 0.25, 0.125]], "relaxed_in": "r²SCAN+rVV10", "starting_structure": "a calculated one from the Alexandria database"}, "ground_state": {"method": "r²SCAN+rVV10", "program": "our DFT code", "energy_above_hull_meV_per_atom": 3, "magnetic_order": "none"}, "notes_on_the_results": {"notes": ["Aligned by the mean electrostatic potential, HSE06's valence-band top lies 0.17 eV below r²SCAN+rVV10's, and its conduction-band bottom 0.16 eV above r²SCAN+rVV10's, whose gap is 1.08 eV with the supercell's settings. These values leave out spin–orbit coupling, which narrows the ground state's gap by 0.21 eV. Unless it is said below, a deep level stays put while those edges move, so its depth changes by that edge's shift.", "At a charge of +1, it has 4 Sb at 2.61 Å, where Ga had 4 Sb at 2.65 Å. At a charge of −1, it has 3 Sb at 2.64 Å and 2 Al at 3.00 to 3.04 Å, where Ga had 4 Sb at 2.65 Å (of which 1 Sb is now 4.07 Å away), and lies 1.7 Å off the site.", "These energies put the crystal 3 meV per atom above its competing phases of other formulas, which is within the functional's error, so it is taken as level with them, which narrows the chemical potentials' range or fixes them.", "At a charge of −1 the defect can capture a hole from the valence-band top, which frees 1.08 eV. The atoms then rearrange, by 10.4 amu^½ Å in mass-weighted distance, and give 1.13 eV to phonons, which is more than that, so it gives off no light. An atom moves by 1.5 Å or more, so that distance is too long if a like site lies nearer. By the forces that set off that motion, the phonons' mean energy is 8 meV, and so the Huang–Rhys factor is 146. The two states' parabolas cross 0.00 eV up, which is the classical barrier to capture without light. Any error in HSE06's gap passes into these energies. This capture is at the level (0/−1), 1.08 eV above the valence-band top and 0.34 eV below the conduction-band bottom. That isn't among the levels above, since the state at a charge of 0 seems to miss being stable by 0.15 eV (which isn't settled) where it comes nearest. In that state, with one unpaired electron and 57% of the atoms' spin on one Si and two Sb, it has 4 Sb at 2.65 Å, where Ga had 4 Sb at 2.65 Å. One pair of parabolas doesn't describe so long a move, so the phonons' energy, the Huang–Rhys factor and the barrier can't be trusted. In our tests in GaN, this method's emission peaks were 0.15 to 0.9 eV too low.", "This method gives each carrier all of its band edge's move from r²SCAN to HSE06, or none of it, though a carrier may really take a part. Carriers in a wide orbital are given all of it, which raises the calculated state by 0.2 eV at a charge of 0, 0.2 eV at −2 and 0.3 eV at −3, and may be too much. So the energy at a charge of −3 turns on that, and isn't settled. That leaves the list of stable charges and the level (+1/−1) unsettled.", "These numbers aren't settled, and are only for information. The charges that came out stable are +1 and −1. With the Fermi level at the valence-band top, the formation energy came out at 6.67 eV at a charge of −3. Counted from the valence-band top, the runs put the level (+1/−1) at 1.23 eV.", "At a charge of −2, where it isn't stable, the last carriers may be the band's own, which only so small a cell holds near the defect. Only the nearest neighbours are listed, so longer bonds may be left out."]}, "run_times": {"this_property": ["Our DFT code, r²SCAN single point, 2 runs (8 atoms): 7 s (36 k-points) and 7 s (200 k-points) on 4 vCPUs (AMD EPYC).", "Our DFT code, r²SCAN single point with band energies, 3 runs (8 atoms): from 7 s (75 k-points, bands at 4 k-points) to 10 s (36 k-points, bands at 49 k-points) on 4 vCPUs (AMD EPYC), summing to 25 s.", "Our DFT code, HSE06 single point with band energies (8 atoms, 75 k-points, bands at 5 k-points): 89 s on 16 vCPUs (AMD EPYC).", "Our DFT code, r²SCAN DFPT Γ-point phonons, permittivity and Born charges with their ground state (8 atoms, 5×5×5 k-mesh, 9×9×9 k-mesh for the density and further k-points of its own for the field's response): 80 s on 16 vCPUs (AMD EPYC).", "pydefect, finite-size charge corrections, 20 runs: 2 s each on 4 vCPUs, summing to 40 s.", "Its runs, timed or not, include those on the perfect crystal, and any on an element, but not those behind its hull of competing phases."]}}